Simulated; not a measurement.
{"formula": "W3O7(PO4)", "space_group": "P2_12_12_1", "property": "relaxed structure and formation energy", "method": {"name": "r²SCAN+U (U = 3 eV on W)", "program": "dft", "known_error": "On oxides and halides with a U in our tests, it missed measured formation enthalpies by 0.03 eV per atom and volumes by 1% on average. Its competing phases and elements may have used any of our builds. Put on one zero, their energies agreed within 0.13 meV per atom in nine of ten, but about one magnetic run in fifty ended in another state."}, "notes": ["A learned potential took the relaxation's first steps, and DFT finished it. No distortion of lower symmetry was looked for, except any that an order of spins or orbitals brings, so the crystal may be unstable against one.", "The values with spin–orbit coupling rest on a further run, with no atom moved and the spins started along c. All the others leave it out.", "The hull is built from a list of measured and predicted phases of these elements, in the same method. Most of those were relaxed by a learned potential and then loosely by DFT, which in a few left the potential's cell as it was.", "The energies of the metals with a U, and of O₂, F₂ and Cl₂, each have a shift that is fitted to measured formation enthalpies.", "The states at the Fermi level are averaged over about 0.1 eV.", "A label such as W1 counts that element's sites, in the structure's order.", "The formation energy is relative to W's fitted energy, black P (measured enthalpies usually start from red P or else from white P, which lies higher) and O₂'s fitted energy.", "Our list of phases has no other structure of this formula, so none was compared.", "The formation energy isn't corrected for spin–orbit coupling.", "r²SCAN+U can choose the wrong magnetic order, or give one to a crystal that really has none."], "caution": "Some of these results are doubtful; see the notes after them.", "values": {"formation_energy_eV_per_atom": -2.272, "energy_above_hull_meV_per_atom": 0, "band_gap_eV": 0.0, "states_at_fermi_level_per_eV_per_atom": 0.07, "unenhanced_sommerfeld_coefficient_mJ_per_K2_per_mol_of_atoms": 0.17, "density_g_per_cm3": 6.1, "volume_Å3_per_atom": 13.77, "magnetic_order": "ferromagnetic", "kind_of_order_is_decided_in_this_method": false, "net_moment_μB_per_formula_unit": 0.84, "band_gap_with_spin_orbit_eV": 0.0, "states_at_fermi_level_with_spin_orbit_per_eV_per_atom": 0.09, "dimensions_of_bonding": 3, "is_polar": false, "nearest_neighbours_Å": {"P–O": 1.52, "W–O": 1.82}, "neighbours": {"W1, W2 and W3": "6 O at 1.82 to 2.03 Å [WO₆ octahedron, uneven bonds, angles 85 to 95°]", "P": "4 O (1 at 1.52 and 3 at 1.53 Å)", "O1, O2, O4, O5, O6, O10 and O11": "2 W at 1.82 to 1.98 Å (162 to 179° apart)", "O3, O7, O8 and O9": "1 P at 1.52 to 1.53 Å and 1 W at 1.97 to 2.03 Å (P–O–W 151 to 172°)"}, "shortest_distances_of_other_pairs_Å": {"W–W": 3.73}, "lowest_mixture_of_other_formulas": [{"formula": "W7O17(PO4)2", "space_group": "P2_1/c", "share_of_atoms": 0.567, "formation_energy_eV_per_atom": -2.264, "structure_is_from": "the Materials Project"}, {"formula": "W5O11(PO4)2", "space_group": "P2_1", "share_of_atoms": 0.433, "formation_energy_eV_per_atom": -2.281, "structure_is_from": "the Materials Project"}], "energy_above_that_mixture_meV_per_atom": -1}, "measured": ["Measured at an unlisted temperature: a = 5.293 Å, b = 6.560 Å and c = 23.549 Å (Labbe et al., Journal of Solid State Chemistry, 1986; COD 1001335). The relaxed volume is 1.1% larger. In the measured cell, the relaxed fractional coordinates put every atom within 0.07 Å of its measured place.", "Measured: volume 13.63 Å³/atom (diffraction)."], "structure": {"cell": {"a": 5.309, "b": 6.587, "c": 23.634}, "sites": [["W", "4a", 0.241, 0.2408, 0.0965], ["W", "4a", 0.244, 0.5845, 0.9692], ["W", "4a", 0.2441, 0.9228, 0.8405], ["P", "4a", 0.2333, 0.8825, 0.204], ["O", "4a", 0.0225, 0.1065, 0.8698], ["O", "4a", 0.0181, 0.4304, 0.1379], ["O", "4a", 0.0226, 0.2788, 0.3021], ["O", "4a", 0.0245, 0.771, 0.0038], ["O", "4a", 0.0377, 0.6019, 0.4296], ["O", "4a", 0.0376, 0.9379, 0.5627], ["O", "4a", 0.0519, 0.2605, 0.6885], ["O", "4a", 0.2335, 0.0561, 0.7659], ["O", "4a", 0.2429, 0.0736, 0.1672], ["O", "4a", 0.2422, 0.4141, 0.0347], ["O", "4a", 0.2541, 0.2419, 0.4022]], "relaxed_in": "r²SCAN+U (U = 3 eV on W)", "before_relaxation": {"source": "a measured one from the Crystallography Open Database", "space_group": "P2_12_12_1", "cell": {"a": 5.293, "b": 6.56, "c": 23.549}, "sites": [["W", "4a", 0.2405, 0.2395, 0.0967], ["W", "4a", 0.2439, 0.5839, 0.9695], ["W", "4a", 0.2446, 0.9221, 0.8407], ["P", "4a", 0.2318, 0.8828, 0.2048], ["O", "4a", 0.022, 0.107, 0.8703], ["O", "4a", 0.022, 0.432, 0.1384], ["O", "4a", 0.025, 0.281, 0.3023], ["O", "4a", 0.026, 0.773, 0.0039], ["O", "4a", 0.039, 0.603, 0.429], ["O", "4a", 0.041, 0.939, 0.5618], ["O", "4a", 0.054, 0.261, 0.6888], ["O", "4a", 0.221, 0.053, 0.7662], ["O", "4a", 0.239, 0.074, 0.1669], ["O", "4a", 0.242, 0.414, 0.0342], ["O", "4a", 0.248, 0.242, 0.4021]]}}, "notes_on_the_results": {"notes": ["Through its 6 O, W1 shares corners with 5 W (W–O–W 162 to 178°) and 1 P. Through its 6 O, W2 shares corners with 6 W (W–O–W 163 to 179°). Through its 6 O, W3 shares corners with 3 W (W–O–W 162 to 179°) and 3 P. Through its 4 O, P shares corners with 4 W.", "The relaxed crystal is itself among the listed phases, one from the Materials Project, and the Materials Project or the COD lists a sample in its space group.", "The magnetic order is undecided, since the lowest states are too close to rank with confidence.", "Occupations of the d shells' natural orbitals, out of 1 for each spin, with U = 3 eV on W: W1, majority 0.44 × 2, 0.39, 0.37, 0.36 and minority 0.37, 0.36, 0.32, 0.28, 0.27; W2, majority 0.50 × 2, 0.41, 0.37, 0.36 and minority 0.36, 0.35, 0.30, 0.25 × 2; W3, majority 0.38 × 2, 0.37 × 2, 0.34 and minority 0.37 × 2, 0.32, 0.31 × 2.", "The electrons with a U may settle in several states, and this is the lowest that a search found in this cell.", "Its Fermi level lies about 0.9 eV above a gap of about 1.3 eV, with 4 electrons between them for every 60 atoms.", "The crystal comes out as a metal with its U, which suits insulators: a U favours moments, and an order of charges or orbitals that would open a gap can be missed."]}, "run_times": {"relaxation_and_ground_state": ["The learned potential PET-MAD, first guess at the structure, which DFT may not use (60 atoms): 26 s on 4 vCPUs (AMD EPYC).", "r²SCAN+U single point (60 atoms, 18 k-points, spin-polarised): 1.8 min on 16 vCPUs (AMD EPYC).", "r²SCAN+U search for the lowest filling of the orbitals, 2 runs (60 atoms, 9 k-points, spin-polarised, light settings): 49 s to 12 min each on 16 vCPUs (AMD EPYC).", "r²SCAN+U single point, 26 runs: from 21 s (60 atoms, 24 k-points, light settings) to 20 min (60 atoms, 140 k-points, spin-polarised) on 16 vCPUs, summing to 63 min.", "r²SCAN+U relaxation, 3 runs (60 atoms): from 92 s (48 k-points, 7 steps) to 3.5 min (140 k-points, 8 steps) on 16 vCPUs (AMD EPYC), summing to 8.4 min.", "r²SCAN+U single point with band energies, 2 runs (60 atoms, 140 k-points, spin-polarised): 3.9 min (bands at 17 k-points) and 5.2 min (bands at 81 k-points) on 16 vCPUs (AMD EPYC).", "r²SCAN+U single point with density of states (60 atoms, 30 k-points, 240-point k-mesh for the density of states, spin-polarised): 2.7 min on 16 vCPUs (AMD EPYC).", "r²SCAN+U+SOC single point with density of states (60 atoms, 30 k-points, 240-point k-mesh for the density of states): 7.3 min on 16 vCPUs (AMD EPYC).", "Together these used 28 vCPU-hours."]}}